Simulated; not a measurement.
{"formula": "Ba2CaBi2", "space_group": "Cmc2_1", "property": "point defect", "of": {"defect": "interstitial H"}, "method": {"name": "DD-RSH-CAM supercell at one k-point, with the atoms held where r²SCAN+rVV10 left them after a search in PBEsol, and corrected for its size", "program": "VASP 6.6.1, with our DFT code for the band gap and the permittivities, and pydefect 0.10.1 for the correction", "known_error": "Hydrogen's levels were 0.13 eV from measured ones on average in eight semiconductors."}, "notes": ["Charges from +1 to −1 were calculated, in a supercell of 50 atoms whose images lie 13.2 Å apart. There, at one mean-value k-point, away from Γ, VASP relaxed twelve defect structures with PBEsol, and then, with r²SCAN+rVV10, the best at each charge that the defect held. A relaxation stops, often at its first step in the second functional, once it is predicted to gain under 4 meV more in the first or 8 meV in the second, and that gain is counted. One that runs out of steps may have up to 50 meV left. The size correction (after Kumagai and Oba) uses a static permittivity of 14.4 to 15.3 by axis.", "VASP then ran DD-RSH-CAM on four of the defect's structures and on the perfect cell, with the atoms held. Those are the states that were stable in r²SCAN or might become so, and the hybrid hasn't tested any other charge. The valence-band top is the perfect cell's highest level, moved by r²SCAN's step from its k-point to the true top, and the gap of 1.5 eV is DD-RSH-CAM's by our DFT code. These values leave out spin–orbit coupling, which narrows the ground state's gap by 0.37 eV. DD-RSH-CAM's share of exact exchange falls from 100% at short range to 12% at long range, which is the inverse of the crystal's electronic permittivity, and is half way between at 0.4 Å.", "Only its likeliest places were calculated, so a lower one may have been missed. Only the nearest neighbours are listed, so longer bonds may be left out.", "The remaining notes are on the crystal's structure and ground state.", "Without spin–orbit coupling, the gap in r²SCAN+rVV10 of a compound of Pb, Bi or Po can be far wider than the real one, as it is in PbTe and Bi₂Te₃.", "With spin–orbit coupling a gap in r²SCAN+rVV10 is usually too narrow, so it needn't be nearer the real one than the gap without."], "structure": {"cell": {"a": 5.169, "b": 19.292, "c": 8.694}, "sites": [["Ba", "4a", 0, 0.0361, 0], ["Ba", "4a", 0, 0.2018, 0.3338], ["Ca", "4a", 0, 0.404, 0.1521], ["Bi", "4a", 0, 0.1762, 0.7428], ["Bi", "4a", 0, 0.438, 0.7903]], "relaxed_in": "r²SCAN+rVV10", "starting_structure": "a calculated one from the Alexandria database"}, "values": {"host_band_gap_eV": 1.47, "stable_charges": [1, -1], "transition_levels": [{"charges": "+1/-1", "above_valence_band_eV": 0.57, "below_conduction_band_eV": 0.9}]}, "ground_state": {"method": "r²SCAN+rVV10", "program": "our DFT code", "energy_above_hull_meV_per_atom": 1, "magnetic_order": "none"}, "notes_on_the_results": {"notes": ["As the Fermi level rises through the gap, the defect's charge goes from +1 to −1. (+1/−1) lies 0.57 eV above the valence-band top and 0.90 eV below the conduction-band bottom. It takes more than one electron at once (negative U), and there the charge 0 lies 0.38 eV higher.", "Counting from the valence-band top, the study from r²SCAN+rVV10's energies, in HSE06's gap of 1.4 eV, has (+1/−1) at 0.42 eV. That puts (+1/−1) 0.94 eV below HSE06's conduction-band bottom.", "At a charge of +1, it has 1 Bi at 1.94 Å. At a charge of −1, it has 1 Ca at 2.28 Å and 3 Ba at 2.71 to 2.88 Å."]}, "run_times": {"this_property": ["Our DFT code, r²SCAN DFPT permittivity and Born charges with their ground state (10 atoms, 48 k-points, 324-point k-mesh for the density and further k-points of its own for the field's response): 1.9 min on 16 vCPUs (AMD EPYC).", "Our DFT code, RPA@r²SCAN dielectric matrix at one q-point with its ground state (10 atoms, 3 k-points, 1,808 empty bands, 150 eV screening cutoff): 2.0 min on 16 vCPUs (Intel Xeon).", "Our DFT code, DD-RSH-CAM single point (10 atoms, 48 k-points): 3.6 min on 32 vCPUs (Intel Xeon).", "Our DFT code, DD-RSH-CAM's screened stand-in single point with band energies (10 atoms, 48 k-points, bands at 1 k-point): 2.0 min on 32 vCPUs (Intel Xeon).", "Our DFT code, r²SCAN single point, 2 runs (10 atoms): 14 s (24 k-points) and 33 s (120 k-points) on 4 vCPUs (AMD EPYC).", "Our DFT code, r²SCAN single point with band energies, 2 runs (10 atoms, 24 k-points): 16 s (bands at 8 k-points) and 36 s (bands at 49 k-points) on 4 vCPUs (AMD EPYC).", "Our DFT code, HSE06 single point with band energies (10 atoms, 48 k-points, bands at 1 k-point): 1.8 min on 32 vCPUs (AMD EPYC).", "Our DFT code, r²SCAN single point with band energies (10 atoms, 48 k-points, bands at 4 k-points): 19 s on 4 vCPUs (AMD EPYC).", "Our DFT code, r²SCAN DFPT Γ-point phonons, permittivity and Born charges with their ground state (10 atoms, 48 k-points, 324-point k-mesh for the density and further k-points of its own for the field's response): 2.6 min on 16 vCPUs (AMD EPYC).", "pydefect, finite-size charge corrections, 17 runs: 2 to 4 s each on 4 vCPUs, summing to 38 s.", "Its runs, timed or not, include those on the perfect crystal, and the semilocal search for the defect's structures."]}}